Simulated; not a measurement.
{"formula": "BaCu2O3", "space_group": "Cmmm", "property": "surface energy and band edges", "of": {"face": "(0 0 1)", "termination": "half a plane of Ba, with Cu2O3 at 1.95 Å beneath it as cut"}, "method": {"name": "r²SCAN on a slab, with HSE06 for the band edges that are marked so", "program": "dft", "known_error": "Magnets with a gap are untested, and on ten faces of other crystals ionisation energies were on average 0.8 eV too low in r²SCAN and 0.4 eV off in HSE06, and up to 1.7 and 1.1 too low."}, "notes": ["The slab was started in the crystal's magnetic order, and no other was tried at the face.", "The band edges are the crystal's own, and leave out the face's states in the gap.", "The moments are sizes, for each element's outermost atoms, however deep those lie. Each is within a sphere whose radius is about 0.4 of its atom's shortest bond, so a change in that bond at the face changes the value by that alone.", "The cut leaves half of one plane on each side, and a face that ends in a whole plane can have very different values.", "The cut breaks 17.4 Ba–O (2.78 to 2.80 Å) bonds per nm², for the two new faces together.", "The slab's atoms weren't shaken in DFT, so any distortion that orders the orbitals at the face may have been missed. In our tests with a U on six faces whose ions have a choice of orbitals, shaking lowered two surface energies, by 12 and 23%.", "The slab is bare and stoichiometric. A learned potential (PET-OMat) chose its cut and starting positions, from which r²SCAN relaxed it, with its middle held. A reconstruction may have been missed.", "The remaining notes are on the crystal's structure and ground state.", "r²SCAN can choose the wrong magnetic order, or give one to a crystal that really has none."], "caution": "The crystal's structure or ground state is in some doubt; see the notes after the results.", "structure": {"cell": {"a": 3.969, "b": 11.59, "c": 3.893}, "sites": [["Ba", "2a", 0, 0, 0], ["Cu", "4j", 0, 0.3357, 0.5], ["O", "2c", 0.5, 0, 0.5], ["O", "4j", 0, 0.1737, 0.5]], "relaxed_in": "r²SCAN", "starting_structure": "a calculated one, made by putting other elements into a structure from the Materials Project or the Crystallography Open Database and relaxing it with the learned potential PET-OMat", "slab": {"atoms": 60, "thickness_A": 19.5, "surface_cell": {"a": 6.13, "b": 7.94, "gamma": 108.9}}}, "values": {"surface_energy_J_per_m2": 0.67, "ionisation_energy_eV": 1.96, "electron_affinity_eV": 0.97, "ionisation_energy_hse06_eV": 2.65, "electron_affinity_hse06_eV": -0.23, "gap_at_face_eV": 0.86, "filled_surface_states_above_valence_top_eV": 0.12, "tensile_surface_stress_averaged_over_directions_N_per_m": 0.2, "outer_atoms_move_out_from_slab_middle_A": {"Ba": -0.28}, "moment_within_spheres_of_topmost_atoms_μB": {"Cu": 0.49}, "their_moment_within_spheres_in_the_crystal_μB": {"Cu": 0.5}}, "ground_state": {"method": "r²SCAN", "program": "dft", "energy_above_hull_meV_per_atom": 11, "magnetic_order": "antiferromagnetic"}, "notes_on_the_results": {"notes": ["The remaining notes are on the crystal's structure and ground state.", "Without a U, the gap in r²SCAN of a compound with moments on an open d shell can be several times too narrow."]}, "run_times": {"this_property": ["The learned potential PET-OMat, first guess at the structure, which DFT may not use (12 atoms): 13 s on 4 vCPUs (Intel Xeon).", "The learned potential PET-OMat, screening and relaxations of candidate slabs, 3 runs (at most 96 atoms): from 38 s (1 face) to 3.5 min (14 faces) on 16 vCPUs (Intel Xeon), summing to 5.0 min.", "r²SCAN relaxation in a fixed cell, 9 runs (spin-polarised, cell with vacuum): from 42 s (24 atoms, 16 k-points, 7 steps) to 21 min (144 atoms, 14 k-points, 11 steps) on 16 vCPUs (AMD EPYC), summing to 41 min.", "r²SCAN single point, 16 runs (spin-polarised): from 14 s (12 atoms, 180 k-points) to 18 min (144 atoms, 30 k-points, cell with vacuum) on 16 vCPUs (AMD EPYC), summing to 46 min.", "r²SCAN single point with band energies, 4 runs (spin-polarised): from 12 s (12 atoms, 147 k-points, bands at 1 k-point) to 7.7 min (144 atoms, 12 k-points, bands at 14 k-points, cell with vacuum) on 16 vCPUs (AMD EPYC), summing to 11 min.", "r²SCAN single point with band energies (12 atoms, 45 k-points, bands at 1 k-point, spin-polarised): 11 s on 4 vCPUs (AMD EPYC).", "HSE06 single point with band energies (12 atoms, 45 k-points, bands at 6 k-points, spin-polarised): 35 s on 16 vCPUs (AMD EPYC).", "HSE06 single point, 4 runs (spin-polarised, cell with vacuum): from 2.0 min (24 atoms, 9 k-points) to 26 min (96 atoms, 4 k-points) on 16 vCPUs (AMD EPYC), summing to 41 min.", "Together these used 39 vCPU-hours.", "These runs were for 4 cuts of its faces together."]}}